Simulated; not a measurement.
{"formula": "La3PdZn", "space_group": "C2/m", "property": "plasma frequency and Fermi velocity", "method": {"name": "r²SCAN", "program": "The DFT code and BoltzTraP2 26.3.1", "known_error": "In our tests on 28 metals, its plasma frequencies missed the measured ones by 13% in the median and were mostly too high, most of all in the magnets Fe and FeSn, at 1.7 and 2.6 times the measured."}, "notes": ["BoltzTraP2 interpolated the bands from 1602 irreducible k-points. The sums over the Fermi surface are at 300 K, without spin–orbit coupling. The plasma frequency is Drude's, unscreened. All electrons are taken to have one mean free path λ, which isn't calculated. Correlations that make electrons heavier are left out."], "structure": {"cell": {"a": 9.283, "b": 6.878, "c": 9.674, "beta": 117.22}, "sites": [["La", "4i", 0.1064, 0, 0.3196], ["La", "4i", 0.28, 0, 0.6815], ["La", "4i", 0.3127, 0, 0.0946], ["Pd", "4g", 0, 0.2181, 0], ["Zn", "4h", 0, 0.3208, 0.5]], "relaxed_in": "r²SCAN", "starting_structure": "a calculated one from the Alexandria database"}, "values": {"plasma_frequency_eV": 2.25, "rms_fermi_velocity_1e5_m_per_s": 2.46, "resistivity_times_mean_free_path_1e-16_ohm_m2": 25.7, "lowest_plasma_frequency_eV": 1.79, "highest_plasma_frequency_eV": 2.71, "resistivity_times_mean_free_path_along_best_axis_1e-16_ohm_m2": 19.7, "resistivity_times_mean_free_path_along_worst_axis_1e-16_ohm_m2": 38.0}, "ground_state": {"method": "r²SCAN", "program": "dft", "energy_above_hull_meV_per_atom": 38, "magnetic_order": "none"}, "notes_on_the_results": {"notes": ["The plasma frequency is 2.71 eV along b, 2.16 at 8° from a and 1.79 at 8° from the normal to the ab plane, with a root mean square of 2.25. On their own k-mesh, these sums have 0.88 states per eV and atom at the Fermi level.", "The resistivity times λ is 19.7 × 10⁻¹⁶ Ω m² along b, 25.3 at 2° from a and 38.0 at 2° from the normal to the ab plane, with a harmonic mean of 25.7."]}, "run_times": {"this_property": ["r²SCAN single point with band energies, 7 runs (10 atoms, 180 k-points): from 18 s (bands at 84 k-points) to 74 s (bands at 1,602 k-points) on 16 vCPUs (AMD EPYC), summing to 4.2 min.", "BoltzTraP2, band interpolation and Boltzmann transport, 4 runs (10 atoms, 7 bands): from 4 s (84 irreducible k-points) to 12 s (1,602 irreducible k-points) on 4 vCPUs (AMD EPYC), summing to 25 s.", "Together these used 69 vCPU-minutes."]}}